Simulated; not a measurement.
{"formula": "KEuSiS4", "space_group": "P2_1", "property": "lattice thermal conductivity", "of": {"temperature_K": 600}, "method": {"name": "the phonons' Boltzmann equation with three-phonon, four-phonon and isotope scattering but none by electrons or spins, and wave-like tunnelling between branches, on forces from r²SCAN", "program": "The DFT code, phono3py 4.13 and FourPhonon 1.3, with our own scripts for the force constants", "known_error": "In our tests near 300 K, some in PBEsol, crystals that were too anharmonic for this method or had imaginary modes came out at 0.3 to 4 times the measured value."}, "notes": ["An element's sites are numbered in the order in which the structure lists them.", "The supercells' electrons are smeared by 0.2 eV, which weakens any anomaly that comes from the Fermi surface.", "Wavevectors q are in the reciprocal axes of the conventional cell.", "The remaining notes are on the crystal's structure and ground state.", "r²SCAN puts Eu's filled 4f levels too high, which narrows the gap of a compound of divalent Eu or closes it, and its volume can be 5% too small. It also binds trivalent Eu too weakly, by about 0.6 eV for each Eu atom beyond its usual error, in our test against measurement.", "Beside the open 4f shell of trivalent Ce, Eu or Yb, the gap in r²SCAN usually opens at the 4f levels, and was 4 to 8 times too narrow in our tests on five oxides.", "r²SCAN can choose the wrong magnetic order, or give one to a crystal that really has none."], "caution": "Some of these results are doubtful; see the notes after them.", "values": {"conductivity_W_per_m_K": null}, "structure": {"cell": {"a": 6.569, "b": 6.721, "c": 8.583, "beta": 107.27}, "sites": [["K", "2a", 0.2308, 0, 0.4341], ["Eu", "2a", 0.2665, 0.0304, 0.9449], ["Si", "2a", 0.2822, 0.482, 0.1807], ["S", "2a", 0.0856, 0.4328, 0.9378], ["S", "2a", 0.0894, 0.4787, 0.3373], ["S", "2a", 0.4833, 0.7539, 0.772], ["S", "2a", 0.4654, 0.7469, 0.2064]], "relaxed_in": "r²SCAN", "starting_structure": "a measured one from the Crystallography Open Database"}, "ground_state": {"method": "r²SCAN", "program": "dft", "energy_above_hull_meV_per_atom": 0, "magnetic_order": "ferromagnetic", "kind_of_order_is_decided_in_this_method": false}, "notes_on_the_results": {"notes": ["The conductivity isn't settled, since at 600 K the calculated widths of its phonons are on average 8.9% of their frequencies, and we trust this perturbation theory only up to 8%. Without four-phonon scattering, whose calculated rates are unsure once they are so high, the mean width would be 5.4%. The fitted force constants give no imaginary phonon.", "The solution itself came to 0.43 W/(m K), as a mean over directions. That and the figures below may be far off, and count as no values. In our tests, crystals that were too anharmonic mostly came out at 0.4 to 0.9 times their measured conductivities, but CuI at 4 times. The force constants were fitted to the forces in 142 randomly displaced supercells, without the long-range forces of Born charges, which need a gap.", "By direction, the solution came to 0.58 W/(m K) along a, 0.45 along b and 0.29 along c, and its principal values are 0.25, 0.45 and 0.58. The lowest lies 3° from the normal to a and b.", "The forces are those of the ferromagnetic state that was calculated, at 0 K. Heat that the spins carry is left out, and so is their scattering of phonons. That scattering would lower the lattice's part, above all where the spins are disordered. In r²SCAN the crystal has no gap, or one of under 0.1 eV. Heat that electrons carry, which is most of a good metal's, is left out, and so is their scattering of phonons. In our test, InAs, InSb and black phosphorus, whose calculated gaps are under 0.1 eV, came within 13% of their measured conductivities. Cu, TiC and θ-TaN came within 15% of the lattice's part in published calculations that have that scattering, but W was 4 times as high. Al was about 2 to 3.5 times as high as published even without it. TiN, HfN, TaC and NbC, which were checked for their high values, were 4 to 9 times as high as published lattice parts.", "The heat capacity is 1.55 MJ/(m³ K). In displacements as large as classical thermal motion's, the cubic forces are 28% of the harmonic ones. The strongest bonds set that figure, which says little of a loosely held atom. Over all the modes, most of which carry little heat, the phonons' widths are on average 8.9% of their frequencies, and would be 5.4% without four-phonon scattering. Four-phonon collisions make 19% of the scattering of those that carry the heat.", "Half of the heat is carried by phonons below 29 cm⁻¹, and nine tenths below 59, in a spectrum that reaches 542 and whose widest gap runs from 267 to 393. Half is carried by free paths of over 7.8 nm, in modes that hold 0.48% of the heat capacity. Half is carried by phonons that are faster than 2.0 km/s, and half by those that live longer than 3.5 ps. These medians follow whichever modes still carry the heat, so more scattering can raise them. Those figures are of the mean over directions. In the worst one, half of the heat is carried by modes that hold 0.16% of the heat capacity, and the carriers' velocities have a median component that way of 1.2 km/s, and their lifetimes a median of 6.5 ps. In the best, those are 0.30%, 1.7 km/s and 3.1 ps.", "By frequency, in steps of 20 cm⁻¹ from zero, the shares of the heat are 25, 46, 20, 3, 1 and 1%, with 5% above 120. By branch, counted from the lowest at each wavevector, the first 6 carry 27, 31, 31, 2, 0 and 0%, and the other 36 together 7%.", "These are the 8 modes with the largest shares of the heat on this mesh of 567 wavevectors, each with its number of equivalent wavevectors, its frequency, speed and lifetime, and their joint share: branch 3 at q = (1/9, 0, 0), ×2, 23 cm⁻¹, 4.1 km/s, 14 ps, 5.9%; branch 3 at q = (1/9, 1/9, 0), ×4, 30 cm⁻¹, 3.7 km/s, 6.2 ps, 3.7%; branch 2 at q = (0, 1/9, 0), ×2, 12 cm⁻¹, 2.2 km/s, 25 ps, 3.1%; branch 2 at q = (1/9, 1/9, 0), ×4, 19 cm⁻¹, 2.3 km/s, 9.1 ps, 2.1%; branch 3 at q = (0, 1/9, 0), ×2, 20 cm⁻¹, 3.5 km/s, 6.8 ps, 2.1%; branch 3 at q = (0, 0, 1/7), ×2, 19 cm⁻¹, 3.1 km/s, 8.0 ps, 1.9%; branch 1 at q = (1/9, 0, 0), ×2, 12 cm⁻¹, 2.2 km/s, 15 ps, 1.8%; branch 3 at q = (1/9, 1/9, −1/7), ×4, 33 cm⁻¹, 3.6 km/s, 3.1 ps, 1.7%. The modes nearest Γ also stand for the longer waves that the mesh misses, so their shares, and those of the lowest frequencies, depend on the mesh. The four-phonon rates are sampled at random, so the lifetime and share of a mode that is scattered mostly that way can be far off.", "It would be 18% higher without four-phonon scattering, the same with one isotope of each element, and the same by relaxation times. Tunnelling between modes gives 33% of it, or 0.14 W/(m K), which is left out of the shares of the heat above. Our own correction for the longest sound waves, which phono3py's mesh samples poorly, gives 11% of the conductivity. In grains of 100 nm, whose walls scatter every phonon, it is 0.39 W/(m K), or 91% as much. That includes 0.14 W/(m K) of tunnelling, which was calculated again with the walls' scattering added to the modes' widths. Of the heat in those grains, tunnelling aside, half is carried below 30 cm⁻¹ and nine tenths below 62, and the lowest three branches carry 88%. With tunnelling, the conductivity within such a grain is 0.52 W/(m K) along a, 0.41 along b and 0.27 along c. Tunnelling isn't calculated again for the mean values without four-phonon scattering and with one isotope of each element, but is held at 0.14 W/(m K).", "By the fitted force constants, the lowest optical mode at Γ is 67 cm⁻¹, with 78% of its kinetic energy on K and 15% on Eu; and the lowest mode of the waves that double the cell, at q = (0, 0, 1/2), is 23 cm⁻¹, moving the atoms mostly along b, with 52% of its kinetic energy on Eu and 37% on S (11% on S1). Under 40 cm⁻¹ the fit can be off by tens of cm⁻¹, and can hide a weak instability. A mode can be low because its atoms are heavy, so these shares needn't show which atom is held most loosely.", "At 600 K its phonons are strongly damped. Heat then also shifts their frequencies, which is left out, and can change the value by a third or more.", "A separate calculation of its harmonic spectrum, by frozen waves, found no imaginary mode at its own wavevectors.", "The remaining notes are on the crystal's structure and ground state.", "Its Eu has a moment of about 6 μB, which marks it as trivalent, or nearly so. The real trivalent ion has no moment in its ground state, since its orbital moment, which is left out here, cancels its spin. r²SCAN also puts its one empty majority-spin 4f level at or just above the Fermi level, which closes any real gap or makes it far too narrow.", "The magnetic order is undecided, since the lowest states are too close to rank with confidence."]}, "run_times": {"this_property": ["Drawing of randomly displaced supercells: 2 s on 4 vCPUs (AMD EPYC).", "r²SCAN single point, 146 runs (spin-polarised): from 22 s (42 atoms, 18 k-points) to 3.0 min (70 atoms, 40 k-points) on 16 vCPUs (AMD EPYC), summing to 2.5 h.", "phono3py and FourPhonon, phonon Boltzmann transport with three-phonon scattering and randomly sampled four-phonon processes, after a fit of force constants to given forces (14 atoms, 567 three-phonon q-points): 10 min on 16 vCPUs (AMD EPYC).", "Together these used 43 vCPU-hours."]}}